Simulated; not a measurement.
{"formula": "CaNiBi2", "space_group": "P4/nmm", "property": "orbital make-up of the electronic states", "method": {"name": "r²SCAN+rVV10, with Löwdin's projections of the states", "program": "our DFT code", "known_error": "In our tests on 61 crystals, our DFT code and VASP agreed within 0.05 eV on a centre and 1 point on a share nine times in ten, but another choice of orbitals often changes a share by 10 to 60% of itself, and typically moves a centre by 0.1 eV, or by 0.3 for an early metal's d and 0.7 for a metal's p."}, "notes": ["Our DFT code projects the states on free atoms' orbitals, made orthogonal by Löwdin's method, and our own script averages over energy, so counts and shares are approximate.", "A shell's centre is the mean energy of the middle 80% of its filled states, over all its element's atoms, and its marks are the means around their 10% and 90% points. Its count includes its share of the bonds, so a formally empty shell has one too.", "Energies are from the Fermi level, and states are counted down to −12 eV, or −17 for Bi 6s and Bi 6p. A shell may have gaps between its marks, so its centre is a mean and needn't be a level. Weight in a distant band can pull a mark far out, and the centre too.", "Densities of states are of both spins, and are converged to about 5%, except beside narrow peaks and in dips. Those at the Fermi level are averaged over about 0.1 eV, so beside a steep edge they take in its tail.", "The rest of the states lies in shells that aren't named, such as most elements' outer s, or in no orbital, as between the atoms. Most metals' empty p shells aren't projected on, so their neighbours' counts and shares take in part of that weight.", "The empty d shell of Ca is projected on for the shares, and not for the counts.", "The d shell of Ca is wide enough to take in part of the neighbours' states, so its weight at the Fermi level can be too high.", "These states are calculated without spin–orbit coupling, which would split Bi 6p."], "values": {"filled_shells": {"Ni 3d": {"electrons_per_atom": 9.0, "centre_eV": -1.65, "lower_mark_eV": -2.9, "upper_mark_eV": -0.7}, "Bi 6s": {"electrons_per_atom": 1.8, "centre_eV": -11.09, "lower_mark_eV": -12.3, "upper_mark_eV": -6.8}, "Bi 6p": {"electrons_per_atom": 3.8, "centre_eV": -2.79, "lower_mark_eV": -5.1, "upper_mark_eV": -0.7}}, "states_at_the_fermi_level_per_eV_per_atom": 0.58, "mean_states_per_eV_per_atom_in_ranges_from_the_fermi_level": {"−1.5 to 0 eV": 1.07, "−0.3 to 0 eV": 0.57, "0 to 0.3 eV": 0.54, "0 to 1.5 eV": 0.4}, "shares_at_the_fermi_level_percent": {"Bi 6p": 44, "Ni 3d": 34, "Ca 3d": 16, "Bi 6s": 2, "the rest": 5}, "states_at_the_fermi_level_per_eV_per_atom_of_its_element": {"Ca 3d": 0.36, "Ni 3d": 0.78, "Bi 6s": 0.025, "Bi 6p": 0.51}}, "structure": {"origin_choice": 2, "cell": {"a": 4.514, "c": 9.708}, "sites": [["Ca", "2c", 0.25, 0.25, 0.2369], ["Ni", "2a", 0.75, 0.25, 0], ["Bi", "2b", 0.75, 0.25, 0.5], ["Bi", "2c", 0.25, 0.25, 0.8635]], "relaxed_in": "r²SCAN+rVV10", "starting_structure": "a calculated one from the Alexandria database"}, "ground_state": {"method": "r²SCAN+rVV10", "program": "our DFT code", "energy_above_hull_meV_per_atom": 60, "magnetic_order": "none"}, "notes_on_the_results": {"notes": ["Within 1.5 eV of the Fermi level the density of states, per eV and atom and averaged over about 0.1 eV, is highest (2.85) at −1.45 eV. It stays above half of that from −1.73 to −1.23 eV, which reaches beyond those 1.5 eV. Within 1.5 eV of the Fermi level it is lowest (0.26) at the upper end of that range."]}, "run_times": {"this_property": ["Our DFT code, r²SCAN+rVV10 single point with density of states, 2 runs (8 atoms, 256 k-points, 1,575-point k-mesh for the density of states): 17 to 18 s each on 16 vCPUs (AMD EPYC).", "Of these, the runs added for the analysis of the shells (methods run: r²SCAN+rVV10) used 4.8 vCPU-minutes.", "Of these, the runs added for the analysis of the Fermi level (methods run: r²SCAN+rVV10) used 4.5 vCPU-minutes.", "A calculation may also rest on runs that weren't added for it."]}}